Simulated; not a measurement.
{"formula": "MoFe4Al3", "space_group": "P4/mmm", "property": "orbital make-up of the electronic states", "method": {"name": "r²SCAN, with Löwdin's projections of the states", "program": "our DFT code", "known_error": "In our tests on 61 crystals, our DFT code and VASP agreed within 0.05 eV on a centre and 1 point on a share nine times in ten, but another choice of orbitals often changes a share by 10 to 60% of itself, and typically moves a centre by 0.1 eV, or by 0.3 for an early metal's d and 0.7 for a metal's p."}, "notes": ["Our DFT code projects the states on free atoms' orbitals, made orthogonal by Löwdin's method, and our own script averages over energy, so counts and shares are approximate.", "A shell's centre is the mean energy of the middle 80% of its filled states, over all its element's atoms, and its marks are the means around their 10% and 90% points. Its count includes its share of the bonds, so a formally empty shell has one too.", "Energies are from the Fermi level, and states are counted down to −12 eV, or −17 for Mo 4d and Al 3p. A shell may have gaps between its marks, so its centre is a mean and needn't be a level. Weight in a distant band can pull a mark far out, and the centre too.", "Densities of states are of both spins, and are converged to about 5%, except beside narrow peaks and in dips. Those at the Fermi level are averaged over about 0.1 eV, so beside a steep edge they take in its tail.", "The rest of the states lies in shells that aren't named, such as most elements' outer s, or in no orbital, as between the atoms. Most metals' empty p shells aren't projected on, so their neighbours' counts and shares take in part of that weight.", "The remaining notes are on the crystal's structure and ground state.", "r²SCAN puts the magnetic metals Cr, Fe and Co too low in energy beside many of their compounds, so one that has been made can seem unstable, most of all where that element is among its competing phases.", "r²SCAN can give a metal moments that are too large, or that the real one lacks, and can choose the wrong order."], "caution": "The crystal's structure or ground state is in some doubt; see the notes after the results.", "structure": {"cell": {"a": 4.247, "c": 5.689}, "sites": [["Mo", "1a", 0, 0, 0], ["Fe", "4i", 0, 0.5, 0.2553], ["Al", "1b", 0, 0, 0.5], ["Al", "1c", 0.5, 0.5, 0], ["Al", "1d", 0.5, 0.5, 0.5]], "relaxed_in": "r²SCAN", "starting_structure": "a calculated one from the Alexandria database"}, "values": {"filled_shells": {"Mo 4d": {"electrons_per_atom": 5.4, "centre_eV": -2.94, "lower_mark_eV": -5.3, "upper_mark_eV": -1.1}, "Fe 3d": {"electrons_per_atom": 6.8, "centre_eV": -2.57, "lower_mark_eV": -4.5, "upper_mark_eV": -0.8}, "Al 3p": {"electrons_per_atom": 2.5, "centre_eV": -3.98, "lower_mark_eV": -7.5, "upper_mark_eV": -1.2}}, "states_at_the_fermi_level_per_eV_per_atom": 0.56, "mean_states_per_eV_per_atom_in_ranges_from_the_fermi_level": {"−1.5 to 0 eV": 0.77, "−0.3 to 0 eV": 0.44, "0 to 0.3 eV": 0.66, "0 to 1.5 eV": 0.7}, "shares_at_the_fermi_level_percent": {"Fe 3d": 72, "Al 3p": 10, "Mo 4d": 9, "the rest": 9}, "states_at_the_fermi_level_per_eV_per_atom_of_its_element": {"Mo 4d": 0.42, "Fe 3d": 0.8, "Al 3p": 0.14}}, "ground_state": {"method": "r²SCAN", "program": "our DFT code", "energy_above_hull_meV_per_atom": 105, "magnetic_order": "antiferromagnetic"}, "notes_on_the_results": {"notes": ["Within 1.5 eV of the Fermi level the density of states, per eV and atom and averaged over about 0.1 eV, is highest (1.43) at the lower end of that range. Within 1.5 eV of the Fermi level it is lowest (0.40) at −0.20 eV.", "The remaining notes are on the crystal's structure and ground state.", "In its magnetic order, a distortion strains the crystal by up to 0.9%, which is averaged out in the structure that is given."]}, "run_times": {"this_property": ["Our DFT code, r²SCAN single point with density of states (16 atoms, 6×6×6 k-mesh, 1,452-point k-mesh for the density of states, spin-polarised): 1.7 min on 16 vCPUs (AMD EPYC)."]}}